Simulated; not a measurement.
{"formula": "Ca5Ni2Sb", "space_group": "I4/mcm", "property": "Mössbauer parameters", "of": {"nucleus": "121Sb"}, "method": {"name": "r²SCAN", "program": "dft", "known_error": "In our tests its isomer shifts missed 16 measured ones by 0.5 mm/s on average, and its quadrupole couplings missed 83 measured ones of various elements, three of them Sb's, by 10% in the median."}, "notes": ["The parameters are for atoms at rest. Velocities are for the γ ray of 37.13 keV. The coupling is eQVzz, for the ground level's tabulated quadrupole moment Q of −543 mb (Stone, IAEA, INDC(NDS)-0833, 2021).", "The isomer shift is against InSb, from the density at the nucleus by a straight line that is fitted to the measured shifts of 16 sites. In our tests that line put InSb itself at +0.47 mm/s, and not at zero. How well it ranks similar crystals hasn't been tested.", "Spin–orbit coupling is left out, which can move the gradients at and beside Sb. In our tests it moved some heavy elements' by next to nothing, and Bi's in Bi₂Se₃ by over half."], "structure": {"cell": {"a": 7.636, "c": 14.828}, "sites": [["Ca", "4c", 0, 0, 0], ["Ca", "16l", 0.1755, 0.6755, 0.134], ["Ni", "8h", 0.395, 0.895, 0], ["Sb", "4a", 0, 0, 0.25]], "relaxed_in": "r²SCAN", "starting_structure": "a calculated one, made by putting other elements into a structure from the Materials Project or the Crystallography Open Database and relaxing it with the learned potential PET-OMat"}, "values": {"sites": {"Sb": {"isomer_shift_mm_per_s": 1.23, "quadrupole_coupling_mm_per_s": -2.04, "Vzz_1e21_V_per_m2": 4.66, "asymmetry": 0, "Vzz_axis": "along c"}}}, "ground_state": {"method": "r²SCAN", "program": "dft", "energy_above_hull_meV_per_atom": 53, "magnetic_order": "none"}, "notes_on_the_results": {"notes": ["By Löwdin's projections, Sb's valence shell holds 1.60 s and 4.28 p electrons, of which the p orbital along the axis of Vzz holds 1.39 electrons, and the two across it 1.45 each on average. These counts move charge from anions to cations, so they compare only between sites with like neighbours, and to about 0.03 electron. In our tests an imbalance of under 0.2 electron followed the gradient poorly. In a few test crystals an s electron was worth about −19 mm/s of shift, and a p electron +1."]}, "run_times": {"this_property": ["r²SCAN single point with electric field gradients (16 atoms, 432 k-points): 20 s on 16 vCPUs (AMD EPYC).", "r²SCAN single point with electric field gradients (16 atoms, 200 k-points): 28 s on 4 vCPUs (Intel Xeon).", "r²SCAN single point (16 atoms, 200 k-points): 49 s on 4 vCPUs (Intel Xeon).", "Together these used 10 vCPU-minutes."]}}